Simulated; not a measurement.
{"material": "amorphous Si₈₂B₁₈ oxide", "family": "silicate glasses and oxynitrides", "design": {"base": "Si", "second": "B", "second_percent": 18, "third": null, "third_percent": 0, "fourth": null, "fourth_percent": 0, "nitrogen": 0}, "nominal_atomic_percent": {"B": 6.19, "O": 65.64, "Si": 28.18}, "method": "One cell of this glass, which learned potentials quenched from the melt and DFT then relaxed. One cell's values scatter about the glass's. Springs kept the hot anions from pairing. So fast a quench leaves more disorder than a real glass has, and the composition may really crystallise or unmix. VASP then calculated the cells in r²SCAN+rVV10 at one k-point, without spin. A cell counts as relaxed if no force is over 0.15 eV/Å. A learned potential proposes how the ions follow a strain or a field, and directions in which it slides are pinned. That can leave one cell's modulus a fifth too high. The moduli are Voigt's averages, an upper bound. Neighbours are counted within 1.32 times the cation's usual distance to its three nearest anions, and their means are over the cations. The mean bond length averages each kind of bond's median. The formation energy is from the elements' crystals and molecules, whose runs had their own cutoff and k-meshes, with no correction. The electrons' responses are plain r²SCAN's. The spectrum is of independent electrons on a finer mesh, with the empty bands raised by HSE06's shift. Tauc's line is fitted where α is 30,000 to 200,000 per cm, and no gap is given where it ends well below the cells' lowest transitions. The index is at 633 nm, from ε∞ in a finite field, with that spectrum's dispersion.", "check_against_measurements": {"summary": "Against measurements on dense films and bulk glasses of oxides and oxynitrides, this method's mean error, and its root-mean-square error in a change, were: density 1% low and 5% (45 cases); Young's modulus 18% low and 21% (29 cases); index 1% high and 3% (34 cases); dielectric constant κ 3% low and 37% (76 cases); Tauc gap 13% low and 23% (31 cases, and 1 with no value). Over amorphous materials of all sorts, they were 1% high and 2% for 50 bond lengths, and 1% high and 13% for 53 coordination numbers. No formation energy or thermal conductivity was compared.", "properties": {"density": {"bar": "met", "least_change_taken_as_resolved": "12%"}, "Young's modulus": {"bar": "missed, with an error in a change of 21% (23% among films), against a bar of 11% and 64% for predicting no change", "least_change_taken_as_resolved": "26%"}, "refractive index": {"bar": "missed, with an error in a change of 4.1% among films, against a bar of 3.5% and 19% for predicting no change", "least_change_taken_as_resolved": "7%"}, "dielectric constant κ": {"bar": "missed, with an error in a change of 37% (45% among films), against a bar of 15% and 90% for predicting no change", "least_change_taken_as_resolved": "57%"}, "Tauc gap": {"bar": "missed, with an error in a change of 23%, against a bar of 9% and 39% for predicting no change", "least_change_taken_as_resolved": "26%"}, "mean bond length": {"bar": "missed, with an error in a change of 2.7% among films, against a bar of 2% and 22% for predicting no change", "least_change_taken_as_resolved": "4%"}, "mean coordination number": {"bar": "missed, with an error in a change of 13% (15% among films), against a bar of 10% and 69% for predicting no change", "least_change_taken_as_resolved": "17%"}}}, "atoms_in_the_cell": {"B": 6, "O": 65, "Si": 28}, "density_g_per_cm3": 2.321, "youngs_modulus_gpa": 67.392, "mean_coordination": 3.824, "mean_bond_length_angstrom": 1.582, "formation_energy_ev_per_atom": -2.909, "static_dielectric_constant": 3.955, "refractive_index": 1.494, "tauc_gap_ev": 8.457, "bulk_modulus_gpa": 40.043, "shear_modulus_gpa": 27.631, "electronic_dielectric_constant": 2.208, "hse06_gap_between_levels_at_gamma_ev": 7.364, "failures": [], "structure_from_the_learned_potential": {"cubic_cell_side_angstrom": 11.041, "positions_angstrom": {"B": [[4.571, 6.462, 7.245], [9.183, 6.337, 5.978], [8.105, 0.78, 0.232], [0.339, 0.992, 3.904], [0.093, 5.757, 8.918], [0.361, 9.434, 0.013]], "O": [[0.486, 9.057, 9.736], [2.0, 3.075, 8.494], [8.482, 4.444, 9.175], [4.696, 6.035, 4.076], [6.05, 8.652, 10.112], [6.752, 3.373, 2.439], [9.586, 6.355, 4.674], [0.816, 1.458, 6.764], [4.814, 1.761, 1.761], [2.794, 4.188, 3.432], [8.332, 9.799, 4.996], [0.787, 5.934, 7.749], [1.079, 10.917, 3.771], [6.861, 8.276, 1.384], [3.068, 10.811, 2.057], [3.452, 1.492, 6.993], [0.938, 2.216, 3.744], [10.014, 6.506, 9.142], [0.481, 4.798, 9.817], [2.209, 3.412, 5.83], [7.25, 6.683, 8.99], [2.497, 6.819, 3.031], [1.581, 7.13, 5.467], [10.656, 0.752, 9.037], [7.845, 10.463, 0.069], [6.677, 7.629, 4.958], [0.447, 8.346, 3.5], [5.485, 3.702, 0.109], [10.046, 0.8, 4.122], [2.92, 4.213, 10.642], [3.292, 6.054, 7.068], [7.073, 1.64, 0.446], [5.064, 10.574, 8.712], [0.818, 2.362, 10.761], [9.129, 4.218, 3.199], [2.31, 10.775, 8.567], [9.775, 2.77, 7.607], [0.364, 10.77, 0.337], [8.757, 7.529, 6.504], [5.397, 10.331, 1.034], [7.881, 1.431, 5.153], [5.007, 10.634, 6.087], [4.956, 6.092, 10.275], [9.178, 5.184, 6.709], [6.826, 0.866, 7.461], [10.826, 6.089, 2.341], [9.629, 0.215, 6.697], [8.474, 6.382, 0.187], [4.157, 5.411, 1.588], [3.461, 0.777, 4.399], [2.872, 9.166, 4.188], [0.297, 8.417, 0.908], [5.454, 2.16, 5.536], [4.863, 7.462, 8.124], [7.315, 3.365, 7.007], [6.918, 9.245, 7.148], [9.15, 7.988, 2.237], [1.939, 8.286, 7.701], [0.411, 4.615, 4.447], [3.701, 0.671, 10.677], [3.176, 9.118, 9.997], [5.568, 5.858, 6.547], [6.989, 4.904, 4.634], [9.366, 1.31, 0.171], [7.307, 5.967, 2.393]], "Si": [[3.536, 5.585, 3.049], [10.732, 7.723, 2.228], [6.56, 9.472, 0.361], [1.575, 3.596, 9.959], [6.882, 2.0, 6.286], [5.974, 10.527, 7.388], [4.322, 1.017, 5.723], [7.971, 7.14, 1.533], [7.677, 8.565, 5.866], [2.652, 10.667, 3.605], [1.878, 9.233, 8.968], [4.235, 0.388, 1.146], [6.055, 2.64, 1.185], [1.611, 3.56, 4.341], [1.88, 7.882, 4.077], [10.855, 1.069, 10.605], [3.671, 10.626, 9.489], [1.885, 6.839, 7.012], [8.555, 6.009, 9.658], [10.456, 1.303, 7.547], [8.677, 3.955, 7.634], [10.261, 5.291, 3.648], [2.112, 2.374, 7.062], [5.996, 6.133, 5.017], [7.548, 4.565, 3.15], [4.344, 4.858, 0.093], [8.984, 0.243, 5.205], [5.784, 7.218, 9.431]]}}, "structure_relaxed_by_dft": {"cubic_cell_side_angstrom": 11.06, "positions_angstrom": {"B": [[4.576, 6.462, 7.254], [9.202, 6.349, 5.989], [8.122, 0.781, 0.233], [0.341, 1.004, 3.907], [0.093, 5.765, 8.932], [0.375, 9.453, 0.02]], "O": [[0.516, 9.062, 9.763], [1.998, 3.079, 8.519], [8.493, 4.449, 9.185], [4.708, 6.055, 4.08], [6.075, 8.66, 10.116], [6.766, 3.377, 2.443], [9.606, 6.362, 4.683], [0.818, 1.457, 6.789], [4.832, 1.756, 1.762], [2.811, 4.199, 3.458], [8.345, 9.822, 5.01], [0.783, 5.946, 7.759], [1.075, 10.947, 3.725], [6.866, 8.292, 1.379], [3.091, 10.818, 2.061], [3.455, 1.508, 7.008], [0.95, 2.229, 3.774], [10.025, 6.506, 9.154], [0.495, 4.816, 9.838], [2.195, 3.433, 5.86], [7.254, 6.68, 8.992], [2.492, 6.824, 3.047], [1.581, 7.148, 5.483], [10.672, 0.767, 9.059], [7.856, 10.482, 0.064], [6.695, 7.638, 4.97], [0.433, 8.348, 3.515], [5.495, 3.709, 0.117], [10.071, 0.811, 4.153], [2.932, 4.221, 10.662], [3.294, 6.057, 7.075], [7.09, 1.648, 0.441], [5.088, 10.6, 8.74], [0.823, 2.372, 10.789], [9.146, 4.227, 3.209], [2.327, 10.782, 8.574], [9.795, 2.785, 7.617], [0.377, 10.794, 0.331], [8.775, 7.545, 6.51], [5.403, 10.346, 1.007], [7.884, 1.436, 5.149], [4.998, 10.651, 6.113], [4.966, 6.101, 10.298], [9.192, 5.195, 6.721], [6.831, 0.868, 7.456], [10.834, 6.103, 2.339], [9.626, 0.236, 6.717], [8.478, 6.406, 0.174], [4.158, 5.417, 1.596], [3.448, 0.766, 4.42], [2.855, 9.183, 4.197], [0.3, 8.443, 0.923], [5.453, 2.155, 5.538], [4.867, 7.46, 8.141], [7.329, 3.369, 7.006], [6.923, 9.259, 7.156], [9.158, 8.002, 2.234], [1.965, 8.282, 7.727], [0.422, 4.638, 4.445], [3.7, 0.675, 10.694], [3.204, 9.133, 10.019], [5.577, 5.866, 6.551], [7.0, 4.913, 4.634], [9.387, 1.307, 0.182], [7.329, 5.972, 2.386]], "Si": [[3.544, 5.597, 3.06], [10.743, 7.739, 2.231], [6.574, 9.487, 0.349], [1.58, 3.605, 9.986], [6.885, 2.007, 6.284], [5.982, 10.543, 7.404], [4.316, 1.016, 5.737], [7.978, 7.154, 1.527], [7.693, 8.582, 5.877], [2.65, 10.682, 3.603], [1.903, 9.237, 8.988], [4.245, 0.387, 1.142], [6.072, 2.641, 1.187], [1.619, 3.577, 4.362], [1.87, 7.891, 4.088], [10.877, 1.076, 10.63], [3.686, 10.645, 9.505], [1.886, 6.842, 7.023], [8.563, 6.016, 9.667], [10.47, 1.313, 7.566], [8.687, 3.963, 7.638], [10.28, 5.303, 3.651], [2.11, 2.384, 7.083], [6.009, 6.143, 5.022], [7.563, 4.57, 3.152], [4.354, 4.866, 0.1], [8.995, 0.252, 5.218], [5.794, 7.224, 9.444]]}}, "run_times": ["melt and quench on the learned potential PET-MAD-S 1.6 (with VASP's single points, to correct its pressure), 5 runs (99 atoms): 2,491 to 6,543 s each on 4 vCPUs (AMD EPYC, Intel Xeon).", "r²SCAN+rVV10 relaxation in VASP, 6 runs (99 atoms): 210 to 739 s each on 16 vCPUs (AMD EPYC, Intel Xeon).", "r²SCAN response to a field in VASP, 4 runs (99 atoms): 627 to 1,470 s each on 16 vCPUs (AMD EPYC, Intel Xeon).", "r²SCAN+rVV10 force constants in VASP, 4 runs (99 atoms): 400 to 827 s each on 16 vCPUs (AMD EPYC, Intel Xeon).", "r²SCAN+rVV10 elastic constants in VASP, 6 runs (99 atoms): 630 to 1,231 s each on 16 vCPUs (AMD EPYC, Intel Xeon).", "HSE06 levels in VASP, 4 runs (99 atoms): 102 to 147 s each on 16 vCPUs (AMD EPYC).", "r²SCAN optical spectrum in VASP, 4 runs (99 atoms): 371 to 588 s each on 16 vCPUs (AMD EPYC).", "r²SCAN response to a field in VASP (again, by damped steps, as the Born charges had missed their sum rule) (99 atoms): 1,239 s on 16 vCPUs (AMD EPYC).", "melt and quench on the learned potential PET-MAD-S 1.6 (99 atoms): 2,955 s on 4 vCPUs (Intel Xeon)."]}